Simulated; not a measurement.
{"film": "amorphous InGaZnO₄ (cooled at 270 K/ps)", "defect": "one added H", "method": "Plane-wave PAW DFT in VASP 6.6.1, with the potentials In_d, Ga_d_GW, Zn, O and H, at 450 eV, in a periodic amorphous cell of about 72 metal atoms, made self-consistent at the one k-point (¼, ¼, ¼). Each run begins with a rough one in PBEsol, which in a charged cell gives a BRMIX warning, as it starts from neutral atoms. Every run is a single point at a structure that r²SCAN relaxed in our DFT code, in a cell that a learned potential had quenched. A defect's structure is a minimum from a search about one site. It needn't be the lowest there, nor its charge the stable one. The cell has one defect for about 100 O, and a uniform background cancels any charge. Its O are matched to the perfect film's by the least movement, which also names any vacant site, and a distance from the defect is from the nearest of that site and its H. The O K edge is the absorption of X-rays by one O's 1s electron, in the dipole approximation, as the mean of three polarisations. The cell is made self-consistent, without spin, with a whole 1s electron or half of one taken from that O and from the cell, in the meta-GGA r²SCAN or LAK. With that density held, the empty levels are found at four special k-points. A line's energy is its level, plus the cost in total energy of the whole hole in the same functional, plus one constant for each method, which puts crystalline ZnO's highest peak at 537.6 eV, the median of seven published spectra, which span 1.1 eV. Lines are Gaussians, 1 eV wide at half height, and there are no vibrations or excitations of a second electron. Everything is for 528 to 548 eV. The edge is where the cross-section first reaches 0.25 Mb, the mean energy is weighted by it, and a peak is a maximum that stands out by 3% of the highest. An initial-state shift is the depth of r²SCAN's 1s level with no hole, less the mean in the perfect cell. For that, the levels of the half of the atoms that lie furthest from the defect are aligned with the perfect cell's. The O is the hydroxyl's, or at a vacancy the one within 4 Å whose level the vacancy changes most, up or down. It's compared with the O at the same site of the perfect film. A film's spectrum would be the mean over all its O. The initial-state shifts aren't corrected for the charged defect's periodic images or background. In, Ga and Zn count as bonded to O within 2.65, 2.35 and 2.5 Å, and to H within 2.45, 2.2 and 2.25, and H to O within 1.3.", "film's_making": "The film is modelled by 8 cubic, periodic and stoichiometric cells of 168 atoms, with no surface and no hydrogen of their own. A learned potential cooled each from a melt, at 270 K/ps from 1,900 to 700 K, at no pressure. r²SCAN relaxed the cells to zero pressure, though a cube keeps a shear stress of about 1 GPa, and aged them: it put a vacancy (neutral, and +2) or a proton at each O, or a hydride beside each metal atom, relaxed, undid that and relaxed again, and kept any form that was over 0.04 eV lower with no O–O or metal–metal bond. A wider search can still find lower ones. A sputtered or ALD film isn't made so, and its structure may differ.", "known_errors": "At three sites in r²SCAN with a whole hole, a 3×3×3 mesh in place of the four k-points changed the cross-section by 1% on average, and moved the edge and peaks by at most 0.1 eV, though a faint peak can come or go. No larger cell was tried, and no second code has repeated a spectrum.", "lab_check": "Six measured peaks of crystalline β-Ga₂O₃, In₂O₃ and Mg(OH)₂ were compared with our nearest ones. On the scale that we had fixed beforehand, from the highest peaks of ZnO and MgO, r²SCAN's with a whole hole were 1.0 eV off on average, or 30% of the peaks' spacing, which misses our bar of 15%. That matched different peaks of MgO, so after seeing the spectra we set the scale here on ZnO alone. On it the miss is 0.5 eV (15%) with a whole hole in either functional, which is no fresh test. Half a hole does as well on the oxides, but gives no separate first peak in the hydroxide. The heights weren't checked, and we found no measured spectrum of a film like these or of a defect.", "series": "O K edges: added H atoms in amorphous InGaZnO₄ (cooled at 270 K/ps)", "cell": {"name": "cell 5, site 145, from a later search", "atoms_with_no_defect": "In24 Ga24 Zn24 O96", "side_Å": 12.91, "film's_density_g/cm³": 5.75}, "charge": "+1", "hydrogen_is": "a hydroxyl", "atoms_within_4_Å_of_the_defect_or_described_below,_by_their_numbers_in_this_cell,_xyz_in_Å": "H 168: 0.00 0.00 0.00; O 166: 0.05 0.47 -0.85; O 139: -1.31 -1.06 1.13; Zn 51: -0.25 -2.28 0.06; O 85: 1.63 -1.64 0.77; Zn 70: -0.87 2.40 -0.20; In 6: 1.89 1.38 -1.28; Ga 46: -2.68 -0.31 0.16; Zn 52: -0.15 -0.66 -2.65; O 111: -2.42 1.49 0.15; O 96: -0.78 -2.41 -1.89; Zn 57: 2.11 -0.46 2.33; O 119: -2.66 -0.49 -1.71; O 161: 2.73 1.87 0.64; O 148: 1.80 -0.07 -2.90; O 127: 0.68 3.21 -1.02; In 18: -1.44 -1.42 3.22; O 123: -0.78 1.33 3.61; O 165: 0.80 -1.13 3.73", "O": "atom 166", "is": "a hydroxyl's O", "neighbours_(and_how_many_O_each_metal_has)": "In at 2.10 Å (5 O), Zn at 2.14 Å (4 O), Zn at 2.23 Å (4 O); H at 0.975 Å", "from_the_defect_Å": 0.97, "in_the_perfect_film": "Zn at 2.01 Å (4 O), Zn at 2.03 Å (4 O), Zn at 2.03 Å (4 O), In at 2.06 Å (5 O)", "moved_from_there_Å": 0.12, "initial-state_shift_in_r²SCAN_eV": 0.89, "of_which_the_change_from_the_perfect_film_eV": 1.04, "absorption_in_the_perfect_film": {"cross-section_in_Mb_at_every_0.5_eV_from_528_eV": {"r²SCAN, whole hole": "0.00 0.00 0.00 0.00 0.01 0.04 0.11 0.22 0.41 0.56 0.68 0.72 0.73 0.88 0.88 0.67 0.51 0.51 0.60 0.73 0.84 0.88 0.80 0.76 0.81 0.85 0.81 0.66 0.50 0.37 0.30 0.27 0.28 0.30 0.30 0.34 0.38 0.38 0.35 0.34 0.35", "r²SCAN, half a hole": "0.00 0.00 0.00 0.01 0.03 0.07 0.15 0.29 0.46 0.58 0.66 0.68 0.76 0.88 0.93 0.77 0.58 0.57 0.68 0.79 0.92 0.91 0.84 0.89 1.01 1.16 1.14 0.92 0.68 0.49 0.38 0.36 0.37 0.36 0.39 0.44 0.45 0.42 0.39 0.40 0.40", "LAK, whole hole": "0.00 0.00 0.00 0.00 0.01 0.06 0.13 0.28 0.45 0.58 0.68 0.68 0.72 0.85 0.80 0.61 0.50 0.53 0.61 0.73 0.81 0.83 0.76 0.74 0.78 0.80 0.74 0.60 0.46 0.35 0.29 0.27 0.28 0.30 0.30 0.34 0.38 0.38 0.35 0.34 0.35"}, "peaks_in_eV_(and_Mb)": {"r²SCAN, whole hole": "534.7 (0.92), 538.4 (0.88), 540.6 (0.85), 546.2 (0.39)", "r²SCAN, half a hole": "534.9 (0.94), 538.2 (0.94), 540.7 (1.18), 545.8 (0.46)", "LAK, whole hole": "534.6 (0.86), 538.4 (0.84), 540.5 (0.80), 546.2 (0.39)"}, "edge_eV": {"r²SCAN, whole hole": 531.58, "r²SCAN, half a hole": 531.37, "LAK, whole hole": 531.43}, "mean_energy_eV": {"r²SCAN, whole hole": 538.65, "r²SCAN, half a hole": 538.93, "LAK, whole hole": 538.61}}, "absorption_with_the_defect": {"cross-section_in_Mb_at_every_0.5_eV_from_528_eV": {"r²SCAN, whole hole": "0.00 0.00 0.00 0.00 0.00 0.00 0.00 0.00 0.03 0.09 0.20 0.37 0.54 0.73 0.87 0.90 0.91 0.97 0.99 1.05 1.08 1.03 0.97 0.86 0.77 0.77 0.77 0.69 0.56 0.48 0.42 0.34 0.30 0.29 0.28 0.25 0.23 0.26 0.32 0.35 0.39", "r²SCAN, half a hole": "0.00 0.00 0.00 0.00 0.00 0.00 0.00 0.01 0.05 0.11 0.23 0.38 0.48 0.55 0.63 0.66 0.72 0.80 0.74 0.71 0.85 1.15 1.36 1.23 1.11 1.12 1.14 0.99 0.84 0.73 0.58 0.48 0.43 0.38 0.33 0.28 0.29 0.33 0.37 0.41 0.44", "LAK, whole hole": "0.00 0.00 0.00 0.00 0.00 0.00 0.00 0.00 0.03 0.09 0.20 0.38 0.56 0.77 0.88 0.87 0.88 0.96 0.99 1.06 1.07 0.98 0.92 0.82 0.71 0.72 0.73 0.68 0.56 0.47 0.42 0.35 0.30 0.29 0.28 0.26 0.23 0.24 0.30 0.34 0.38"}, "peaks_in_eV_(and_Mb)": {"r²SCAN, whole hole": "537.9 (1.09)", "r²SCAN, half a hole": "536.5 (0.80), 539.0 (1.36), 540.8 (1.15)", "LAK, whole hole": "537.8 (1.09)"}, "edge_eV": {"r²SCAN, whole hole": 533.16, "r²SCAN, half a hole": 533.07, "LAK, whole hole": 533.15}, "mean_energy_eV": {"r²SCAN, whole hole": 539.14, "r²SCAN, half a hole": 539.79, "LAK, whole hole": 539.1}}, "change_from_the_perfect_film_eV": {"edge": {"r²SCAN, whole hole": 1.59, "r²SCAN, half a hole": 1.7, "LAK, whole hole": 1.72}, "mean energy": {"r²SCAN, whole hole": 0.49, "r²SCAN, half a hole": 0.86, "LAK, whole hole": 0.49}}, "run_times": ["r²SCAN ground state, with core levels and field gradients, in VASP, 2 runs (168 to 169 atoms): 585 to 610 s each on 16 vCPUs (AMD EPYC, Intel Xeon).", "r²SCAN single point with a core hole, and its absorption at that density, in VASP, 2 runs (168 to 169 atoms): 2,091 to 2,310 s each on 16 vCPUs (AMD EPYC, Intel Xeon).", "r²SCAN single point with half a core hole, and its absorption at that density, in VASP, 2 runs (168 to 169 atoms): 1,884 to 2,980 s each on 16 vCPUs (AMD EPYC, Intel Xeon).", "LAK single point with a core hole, and its absorption at that density, in VASP, 2 runs (168 to 169 atoms): 1,676 to 2,607 s each on 16 vCPUs (AMD EPYC, Intel Xeon).", "LAK ground state, with core levels and field gradients, in VASP, 2 runs (168 to 169 atoms): 819 to 914 s each on 16 vCPUs (AMD EPYC)."]}